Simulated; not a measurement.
{"formula": "GaRh3O6", "space_group": "P2/m", "property": "magnetic ground state among collinear orders", "method": {"name": "r²SCAN", "program": "dft", "known_error": "On oxides and halides that come out as metals without a U in our tests, it told rightly whether a magnet has a net moment or is an antiferromagnet in 25 of 44, and gave moments to 32 of 38 that have no magnetic order. Its competing phases and elements may have used any of our builds. Put on one zero, their energies agreed within 0.13 meV per atom in nine of ten, but about one magnetic run in fifty ended in another state."}, "notes": ["The moments are spins alone, and a site's is that within a sphere whose radius is about 0.4 of its atom's shortest bond.", "A label such as Rh3 counts that element's sites, in the structure's order.", "Without a U, r²SCAN can turn an insulating oxide or halide with moments into a metal.", "r²SCAN can give a metal moments that are too large, or that the real one lacks, and can choose the wrong order."], "caution": "Some of these results are doubtful; see the notes after them.", "structure": {"cell": {"a": 5.976, "b": 3.067, "c": 6.208, "beta": 108.6}, "sites": [["Ga", "1a", 0, 0, 0], ["Rh", "1e", 0.5, 0.5, 0], ["Rh", "1f", 0, 0.5, 0.5], ["Rh", "1g", 0.5, 0, 0.5], ["O", "2m", 0.1915, 0, 0.4945], ["O", "2m", 0.3842, 0, 0.1582], ["O", "2n", 0.1178, 0.5, 0.8491]], "relaxed_in": "r²SCAN", "starting_structure": "a calculated one from the Alexandria database"}, "values": {"magnetic_order": "antiferromagnetic", "kind_of_order_is_decided_in_this_method": false, "net_moment_μB_per_formula_unit": 0.0, "site_moments_μB": {"Rh3": [0.28, -0.28], "Rh2": [0.03, -0.03], "O1": [0.08, -0.08]}, "list_of_orders_from_another_structure_or_filling": [{"order": "parallel spins (0.6 μB on Rh)", "energy_meV_per_magnetic_atom": 0}, {"order": "the ground state's order (spins opposed in none of the Rh–Rh pairs at 3.08 Å and half at 6.08 Å)", "energy_meV_per_magnetic_atom": 5.6}, {"order": "spins opposed in half of the Rh–Rh pairs at 3.08 Å and none at 6.08 Å (0.6 μB on Rh)", "energy_meV_per_magnetic_atom": 6.1}, {"order": "spins opposed in half of the Rh–Rh pairs at 3.08 Å and all at 6.08 Å (0.6 μB on Rh)", "energy_meV_per_magnetic_atom": 8.6}, {"order": "spins opposed in all of the Rh–Rh pairs at 3.08 Å and all at 6.08 Å (0.6 μB on Rh)", "energy_meV_per_magnetic_atom": 8.8}]}, "ground_state": {"method": "r²SCAN", "program": "dft", "energy_above_hull_meV_per_atom": 87}, "notes_on_the_results": {"notes": ["By their coarse meshes of k-points, the list's energies can be several meV off.", "The runs in the list of orders had another structure, spin state or filling of the orbitals than the ground state, so their energies don't measure the coupling of its spins.", "The crystal's relaxation began in space group Cmmm with 10 atoms in the primitive cell, and didn't keep that symmetry.", "The magnetic order is undecided, since the lowest states are too close to rank with confidence. One of them has a net moment of 0.6 μB per formula unit, and the values are for another. Spins are parallel out to 6.13 Å, and opposed in all of the Rh3–Rh3 pairs at 6.21 Å and in none at 6.72 Å. The spins form alternating (001) layers, 5.9 Å apart.", "This is the lowest state found from 13 collinear starts. The list's distances and energies, per magnetic atom, are from rougher runs with fewer k-points, on the structure to which parallel spins first relaxed. With the two compared states relaxed and with the full k-points, this state lies 0.7 meV per magnetic atom below parallel spins. The list leaves out further states, from +19.3 up. The atoms that count as magnetic here are 1/3 of the Rh.", "Parallel spins gain 220 meV per magnetic atom by a distortion that changes the crystal's symmetry, to which an opposed order led, and the comparison allows for that."]}}